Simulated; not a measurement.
{"formula": "TaNi2Au", "space_group": "I-4m2", "property": "optical response and colour of a metal", "method": {"name": "r²SCAN", "program": "dft", "known_error": "In our tests on 21 metals, its reflectance near 633 nm missed the measured one by 4 percentage points in the median, but by 19 to 28 in copper, TiN and AuAl₂, and in an earlier test by 38 in VN."}, "notes": ["The spectrum is that of independent particles, without local fields or spin–orbit coupling. The free electrons' damping isn't calculated, but taken as 0.1 eV. The transitions between bands are smeared by 0.1 eV, and their lifetimes, which would smooth peaks and dips, are left out.", "A reflectance is a flat surface's at normal incidence, and the colour is that of its mirror reflection in daylight. They and ε are means over polarisations. The film is free-standing and has that mean ε, and the sunlight is AM1.5G. The sphere is far smaller than the wavelength, and a value for a range is a mean over photon energy.", "r²SCAN puts the filled d bands of Au too high, so any transitions from them begin too low, in a true metal by some tenths of an eV. These are the figures of the magnetic order that is given, and can change much with that order. The plasma energy and colour can be far off if the moments are false.", "The lowest plasmon is taken as the first energy at which ε₁ rises through zero with an ε₂ under 2, or under 5 if that zero is sharp. The strongest peak of energy loss can lie far higher. Over 8 eV ε₁ often grazes zero, so the plasmon can be many eV wide, and another zero could have counted. Its energy hasn't been tested against measurement."], "caution": "The crystal's structure or ground state is in some doubt; see the notes after the results.", "values": {"unscreened_plasma_energy_of_free_electrons_eV": 3.67, "least_unscreened_plasma_energy_over_polarisations_eV": 2.1, "polarisation_of_plasmon_and_onset": "across c", "lowest_plasmon_eV": 13.58, "interband_onset_eV": null, "reflectance_percent": {"450 nm": 58, "550 nm": 55, "633 nm": 53, "650 nm": 53}, "permittivity_at_633_nm": {"ε1": 17, "ε2": 26}, "interband_ε2": {"0.5 eV": 29, "0.75 eV": 23, "1 eV": 18, "1.25 eV": 19, "1.5 eV": 23, "2 eV": 27, "3 eV": 30, "5 eV": 6.9}, "colour_CIELAB": {"L*": 79, "a*": -1, "b*": -3, "C*": 3}, "sunlight_absorbed_by_an_opaque_piece_percent": 46, "daylight_through_a_10_nm_film_percent": 14, "width_of_hyperbolic_range_eV": 0.0, "absorption_of_a_small_sphere_in_water_um2_per_um3": {"400 to 700 nm": 7.2, "700 to 1350 nm": 3.5}, "mean_interband_ε2_from_800_to_2500_nm": 21}, "structure": {"cell": {"a": 3.694, "c": 8.052}, "sites": [["Ta", "2a", 0, 0, 0], ["Ni", "2b", 0, 0, 0.5], ["Ni", "2c", 0, 0.5, 0.25], ["Au", "2d", 0, 0.5, 0.75]], "relaxed_in": "r²SCAN", "starting_structure": "a calculated one from the Alexandria database"}, "ground_state": {"method": "r²SCAN", "program": "dft", "energy_above_hull_meV_per_atom": 95, "magnetic_order": "ferromagnetic", "kind_of_order_is_decided_in_this_method": false}, "notes_on_the_results": {"notes": ["The free electrons' plasma energy is 3.67 eV (4.2 across c and 2.1 along c). The plasmon is given for light polarised across c, where the crystal conducts best. That polarisation's ε₁ first rises through zero at 0.82 eV, but with an ε₂ of 27 that is too damped to count as a plasmon. The lowest zero that is sharp, or has little loss, is the plasmon at 13.58 eV.", "Up to 8 eV, the mean ε₂ of the transitions between bands has local peaks of 31 at 2.5 eV and 6.4 at 7.0 eV. For light polarised across c, the ε₂ of the transitions between bands is already over 1 at 0.3 eV, the lowest energy that is looked at, so no onset is given. A clear window, in which it stays under 1 just above the plasmon, is looked for only where the plasmon lies under 5 eV.", "At 633 nm, depending on the polarisation, it reflects 54% across c and 52% along c, a contrast of 3 points by the unrounded values.", "The absorption of a small sphere of it in water has no strong, clear peak between 0.5 and 5 eV, but rises to 72 μm² per μm³ by 5 eV. The sphere's plasmon needs ε₁ near −3.5 and a small ε₂.", "From 0.40 eV to 0.81 eV, ε₁ is negative for one polarisation and positive for another, and that is the widest of several such stretches. But to count as hyperbolic it has to be larger in size than ε₂ in both, and no such range is 0.05 eV wide. Within that stretch it comes nearest at 0.61 eV, where ε is −17 + 36i across c and 11 + 25i along c.", "The remaining notes are on the crystal's structure and ground state.", "The magnetic order is undecided, since the lowest states are too close to rank with confidence. DFT often gives a metal weak moments that the real one lacks, so this one's may not be real."]}, "run_times": {"this_property": ["r²SCAN single point with independent-particle optics (4 atoms, 3,888 k-points, 972-point k-mesh for the optics, 68 bands, k·p interpolation between the k-points, spin-polarised): 1.9 min on 4 vCPUs (AMD EPYC)."]}}